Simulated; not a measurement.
{"formula": "HfTiRuIr", "space_group": "F-43m", "property": "magnetic moments under pressure", "method": {"name": "r²SCAN, from cells of slightly less and more volume with the shape and atoms relaxed, at 0 K", "program": "dft", "known_error": "In our tests of r²SCAN on three strongly magnetic metals, the net moment's fall with pressure was within 12% of the measured one in two of them, but three times too small in YFe₂, and in 29 crystals whose d ln m/d ln V was 1 or more, another meta-GGA found no magnetic order in half, and typically differed by a factor of two in the rest."}, "notes": ["The values leave out spin–orbit coupling.", "The remaining notes are on the crystal's structure and ground state.", "The magnetic orders were compared without spin–orbit coupling, which is strong on Ru, and can change which is lowest."], "caution": "The crystal's structure or ground state is in some doubt; see the notes after the results.", "structure": {"cell": {"a": 6.34}, "sites": [["Hf", "4a", 0, 0, 0], ["Ti", "4b", 0.5, 0.5, 0.5], ["Ru", "4c", 0.25, 0.25, 0.25], ["Ir", "4d", 0.75, 0.75, 0.75]], "relaxed_in": "r²SCAN", "starting_structure": "a calculated one from the Alexandria database"}, "values": {"log_moment_slope_with_log_volume": 6.39, "hydrostatic_bulk_modulus_GPa": 213}, "ground_state": {"method": "r²SCAN", "program": "dft", "energy_above_hull_meV_per_atom": 99, "magnetic_order": "ferromagnetic", "kind_of_order_is_decided_in_this_method": false}, "notes_on_the_results": {"notes": ["With 2% less and more volume (steps of 0.02 in ln V), and the shape and atoms relaxed, in the same magnetic order, the pressure changes by +4.44 and −4.09 GPa, which is a bulk modulus of 213 GPa.", "The integral of the spin density's size, which is 0.19 μB per atom, changes by −14.09% when squeezed and by +11.45% when stretched, so d ln m/d ln V is 6.39. The net moment changes by −0.064 and +0.042 μB per formula unit.", "The remaining notes are on the crystal's structure and ground state.", "The magnetic order is undecided, since the lowest states are too close to rank with confidence. DFT often gives a metal weak moments that the real one lacks, so this one's may not be real."]}, "run_times": {"this_property": ["r²SCAN relaxation in a fixed cell, 3 runs (4 atoms, 15×15×15 k-mesh, spin-polarised, 1 step): 7 to 23 s each on 16 vCPUs, summing to 42 s."]}}